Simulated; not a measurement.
{"formula": "YAlO3", "space_group": "Pnma", "property": "relaxed structure and ground state", "method": {"name": "revPBE+D3", "program": "dft", "in_general": "The crystal is relaxed with density functional theory in a plane-wave PAW code, using revPBE+D3, with spin. That is revPBE, a GGA functional, with the D3(BJ) correction for dispersion forces. DFT starts from a learned potential's guess (PET-MAD or PET-OMat) where that lies near the starting structure, and from the starting structure too where the guess goes far. A few collinear magnetic orders are tried wherever a moment survives, and the relaxation keeps the starting symmetry unless such an order lowers it. All this is at 0 K, for perfectly ordered crystals, without zero-point energy, spin–orbit coupling or a Hubbard U."}, "structure": {"cell": {"a": 5.337, "b": 7.389, "c": 5.18}, "sites": [["Y", "4c", 0.0542, 0.25, 0.4872], ["Al", "4a", 0, 0, 0], ["O", "4c", 0.4776, 0.25, 0.5869], ["O", "8d", 0.2053, 0.5456, 0.7047]], "relaxed_in": "revPBE+D3", "starting_structure": "a calculated one from the Materials Project", "before_relaxation": {"space_group": "Pnma", "cell": {"a": 5.317, "b": 7.372, "c": 5.176}, "sites": [["Y", "4c", 0.0523, 0.25, 0.4881], ["Al", "4a", 0, 0, 0], ["O", "4c", 0.4787, 0.25, 0.5832], ["O", "8d", 0.2066, 0.5439, 0.7063]]}}, "values": {"volume_Å3_per_atom": 10.21, "density_g_per_cm3": 5.33, "formation_energy_eV_per_atom": -3.343, "band_gap_eV": 5.75, "least_direct_gap_eV": 5.79, "magnetic_order": "none"}, "notes_on_the_results": {"notes": ["Relaxed YAlO₃: space group Pnma, 20 atoms in the primitive cell, 10.21 Å³ per atom, 5.33 g/cm³", "Neighbours: Y has 8 O at 2.24 to 2.59 Å [1 more O at 3.00 Å]. Al has 6 O (4 at 1.91 and 2 at 1.93 Å) [AlO₆ octahedron]. O1 has 2 Al at 1.91 Å (152° apart) and 2 Y at 2.24 and 2.32 Å. O2 has 2 Al at 1.91 and 1.93 Å (151° apart) and 3 Y (1 at 2.28, 1 at 2.46 and 1 at 2.59 Å). The shortest Y–Al distance is 3.01 Å, Y–Y 3.63 Å and Al–Al 3.69 Å.", "Formation energy: −3.343 eV per atom, from hcp Y (space group P6_3/mmc), fcc Al (space group Fm-3m) and O₂ molecules.", "Magnetism: no moments survive from a start with parallel spins.", "Band gap (revPBE+D3): 5.75 eV, indirect, from Γ to a point near k = (0, 0, 0.2). At their nearest, the two edges' k-points lie 0.24 Å⁻¹ apart. The least direct gap is 5.79 eV, at Γ. Here k is in the reciprocal axes of the conventional cell."]}, "run_times": {"this_calculation": ["revPBE+D3 single point, 2 runs (20 atoms): 5 s (54 k-points, spin-polarised) and 13 s (200 k-points) on 4 vCPUs.", "revPBE+D3 relaxation (20 atoms, 54 k-points, 5 steps): 6 s on 4 vCPUs (AMD EPYC).", "revPBE+D3 single point with band energies, 2 runs (20 atoms, 54 k-points): 6 s (bands at 12 k-points) and 9 s (bands at 80 k-points) on 4 vCPUs.", "s-dftd3, D3 dispersion energies at several volumes (20 atoms): 2 s on 4 vCPUs (AMD EPYC).", "Together these used 2.7 vCPU-minutes."]}}